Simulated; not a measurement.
{"title": "GeH₄(g) → GeH₃* + H*, at the two atoms of one dimer (bare Ge and bare Ge) on Si₀.₅Ge₀.₅(001)-2×1, strained to the lattice of Si (−2.0%)", "sort": "dissociative adsorption", "process": "epitaxy on Si₀.₅Ge₀.₅ from the vapour, or its doping, pretreatment or contamination", "equation": "GeH₄(g) → GeH₃* + H*", "surface": "Si₀.₅Ge₀.₅(001)-2×1, strained to the lattice of Si (−2.0%): rows of dimers, eight to a cell. It is clean. The site is the two atoms of one dimer (Ge and Ge), which are bare. In the equation, * marks a group on the surface.", "molecules": ["germane"], "series": [{"series": "dissociative adsorption, as the crystal changes (reaction: GeH₄(g) → GeH₃* + H*; face: (001)-2×1; cover of the other sites: none; strain: that of growth on Si; at the two atoms of one dimer (bare Ge and bare Ge))", "what_changes": "the crystal", "here": "Si₀.₅Ge₀.₅"}, {"series": "dissociative adsorption, as the site's atoms change (reaction: GeH₄(g) → GeH₃* + H*; crystal: Si₀.₅Ge₀.₅; face: (001)-2×1; cover of the other sites: none; site: the two atoms of one dimer; strain: that of growth on Si)", "what_changes": "the site's atoms", "here": "at the two atoms of one dimer (bare Ge and bare Ge)"}, {"series": "dissociative adsorption, as the reaction changes (crystal: Si₀.₅Ge₀.₅; face: (001)-2×1; cover of the other sites: none; strain: that of growth on Si; at the two atoms of one dimer (bare Ge and bare Ge))", "what_changes": "the reaction", "here": "GeH₄(g) → GeH₃* + H*"}], "method": {"slab": "The slab has 7 atomic layers, and was built, before its strain, at the weighted mean of the r²SCAN+rVV10 lattice constants of Si and Ge. Its atoms are in one fixed random arrangement, apart from the site's, and other arrangements would give other values. Its lowest two layers are held, as is the underside's ending of H. The top's reconstruction and cover were chosen, and weren't tested against others. For this record DFT relaxed all but the 64 held atoms of the slab's 144 (Ge₅₇Si₅₅H₃₂), in a periodic cell of 15.37 by 15.37 Å at 90° (2.36 nm²) that is 25 Å high.", "dft": "Plane-wave PAW DFT in our DFT code, with a cutoff of 510 eV (around which the plane waves fade out), the single k-point (0.25, 0.25), Gaussian smearing of 0.02 eV and a dipole correction. Each gas is one molecule in a box, at the same cutoff. Structures were converged on r²SCAN+rVV10's own forces, to 0.03 eV/Å unless a doubt says otherwise, by our optimiser, in which a learned potential only chooses the next point. Each energy is then a single point with a search for lower electronic states, magnetic ones included. The values in HSE06-D3(BJ), rev-vdW-DF2 and RPBE are such single points on r²SCAN+rVV10's structures, and not those methods' own minima or saddles. RPBE has no dispersion term, so can put a state that dispersion binds, as it does a large adsorbed molecule, far too high.", "search": "Paths were searched with the potential PET-MAD (PET-MAD-S 1.6, learned from r²SCAN without spin), with D3(BJ) added. From 2 choices of reacting atoms it relaxed 200 poses with the bonds half made, tried to climb from 16 of them to saddles, and drove the bonds from 20 other starts, and found 14 paths, repeats included. Some of those tries were on this slab with its other bare atoms of group IV capped by H, since the potential can let them catch the fragments. A saddle from there was only a first guess on the bare slab. 3 of the lowest paths were then tried in DFT. The record gives one that runs downhill from the gas if there is one, and otherwise the lowest, preferring those without side reactions. Each saddle has a negative curvature in DFT, and was followed down on both sides. A lower path, or another reaction altogether, may exist. Any barrier between the gas and the path's start wasn't searched for in DFT.", "zero_point_terms": "They are harmonic, from the vibrations of 11 atoms at and around the reacting bonds, with all the others held. Each is for r²SCAN+rVV10's own states, and needn't suit a method whose value is between others.", "warnings": "The optimiser's points go through the program's interface for dynamics, which can warn of a trajectory's energy whenever the search jumps to an unrelated structure. A real change of electronic state at a given structure shows against its single point, and is then listed as a doubt."}, "known_errors": ["This sort of step missed our check against measurements. Against 3 measured activation energies of hydrides' and HCl's sticking on Si(001) and Ge(001), with zero-point terms added and the lowest of our mechanisms for each, r²SCAN+rVV10 was off by 0.33 eV on average (98% of their mean size), and too low in each. On the same structures the error was 0.26 eV (77%) in HSE06-D3(BJ), 0.21 eV (62%) in rev-vdW-DF2, 0.19 eV (57%) in RPBE. An apparent activation energy of sticking is only a rough measure of the saddle's energy from the gas.", "In 94 random steps of this kind, a second search with two to four times the tries found a path more than 0.1 eV lower, or one with no barrier, in 6, where barriers averaged 1.0 eV. Six slower ones hadn't ended, and neither search can find a mechanism that wasn't among its routes.", "On our structures, mostly of non-metals, VASP's single points repeated 133 of r²SCAN+rVV10's barriers to 0.008 eV on average (1% of their mean size), and 159 reaction energies to 0.012 eV (1%). A finer k-mesh moved such values by under 0.01 eV on average (under 1%), and by 0.17 eV at most.", "Energies are electronic ones, extrapolated to no smearing, with no zero-point, thermal or entropy terms and no spin–orbit coupling. They hold for this slab and coverage, and the slab's size wasn't varied for this case."], "reacting_bonds": {"site_and_mechanism": "GeH₃ goes to a surface Ge atom and H to the other", "bonds_to_form": ["Ge145–Ge11", "H146–Ge12"], "bonds_to_break": ["Ge145–H146"]}, "outcome": "One saddle was found on the path.", "values": [{"quantity": "barrier", "definition": "The energy of the saddle less that of the path's start.", "eV": {"r²SCAN+rVV10": 0.65, "HSE06-D3(BJ)": 0.71, "rev-vdW-DF2": 0.72, "RPBE": 0.76}, "agreement": "The slab's 3 methods with dispersion span 0.07 eV, or 11% of r²SCAN+rVV10's value.", "zero_point_term_to_add_eV": {"r²SCAN+rVV10": -0.04}}, {"quantity": "saddle's energy from the gas", "definition": "The energy of the saddle less that of the reactants apart. It's negative where the saddle lies below the gas's level.", "eV": {"r²SCAN+rVV10": 0.28, "HSE06-D3(BJ)": 0.26, "rev-vdW-DF2": 0.43, "RPBE": 0.82}, "agreement": "The slab's 3 methods with dispersion agree on the sign, and span 0.17 eV, or 61% of r²SCAN+rVV10's value. RPBE, without dispersion, has the same sign as r²SCAN+rVV10.", "zero_point_term_to_add_eV": {"r²SCAN+rVV10": -0.02}}, {"quantity": "reverse barrier", "definition": "The energy of the saddle less that of the path's end.", "eV": {"r²SCAN+rVV10": 1.94, "HSE06-D3(BJ)": 2.0, "rev-vdW-DF2": 1.73, "RPBE": 1.74}, "agreement": "The slab's 3 methods with dispersion span 0.27 eV, or 14% of r²SCAN+rVV10's value.", "zero_point_term_to_add_eV": {"r²SCAN+rVV10": -0.06}}, {"quantity": "largest rise", "definition": "Each method's own largest rise from one state to a later one, between the reactants and the products, among the states that it calculated. In r²SCAN+rVV10 it's from the path's start to the saddle.", "eV": {"r²SCAN+rVV10": 0.65, "HSE06-D3(BJ)": 0.71, "rev-vdW-DF2": 0.72, "RPBE": 0.82}, "agreement": "The slab's 3 methods with dispersion span 0.07 eV, or 11% of r²SCAN+rVV10's value.", "zero_point_term_to_add_eV": {"r²SCAN+rVV10": -0.04}}, {"quantity": "adsorption energy", "definition": "The energy of the path's start less that of the reactants apart. It's negative where the gas binds, before it reacts. Only places near the reacting sites were searched.", "eV": {"r²SCAN+rVV10": -0.37, "HSE06-D3(BJ)": -0.45, "rev-vdW-DF2": -0.29, "RPBE": 0.06}, "agreement": "The slab's 3 methods with dispersion agree on the sign, and span 0.16 eV, or 43% of r²SCAN+rVV10's value. RPBE, without dispersion, has the opposite sign to r²SCAN+rVV10.", "zero_point_term_to_add_eV": {"r²SCAN+rVV10": 0.02}}, {"quantity": "reaction energy", "definition": "The energy of the path's end less that of the reactants apart. It's negative where the step releases energy. The product is the minimum in which this path ends, and may not be the lowest.", "eV": {"r²SCAN+rVV10": -1.66, "HSE06-D3(BJ)": -1.74, "rev-vdW-DF2": -1.3, "RPBE": -0.92}, "agreement": "The slab's 3 methods with dispersion agree on the sign, and span 0.44 eV, or 27% of r²SCAN+rVV10's value. RPBE, without dispersion, has the same sign as r²SCAN+rVV10.", "zero_point_term_to_add_eV": {"r²SCAN+rVV10": 0.04}}], "rate_constants": {"about": "log₁₀ of rates in s⁻¹ over one saddle at one site, by harmonic transition-state theory. Each takes its method's energies, and r²SCAN+rVV10's quantum vibrations of the atoms that the zero-point terms cover, with those under 50 cm⁻¹ raised to that. The spread is that of the methods with dispersion. It isn't the whole error, since tunnelling, other paths, anharmonic motion and the other atoms' entropy are left out. None is given where a barrier is too low for the theory, or from a molecule that the method binds by under 3kT. They haven't been checked against measurements, and aren't rates of growth or etching.", "tables": [{"of": "From the gas over the saddle. It's for a free site and an ideal gas at 1 Torr, and holds while adsorbed molecules mostly desorb again. None is given where they would mostly fill the site.", "rates": [{"celsius": 400, "log10_per_second": {"r²SCAN+rVV10": 0.8, "HSE06-D3(BJ)": 0.9, "rev-vdW-DF2": -0.4, "RPBE": -3.3}, "spread_in_decades": 1.3}, {"celsius": 600, "log10_per_second": {"r²SCAN+rVV10": 1.4, "HSE06-D3(BJ)": 1.4, "rev-vdW-DF2": 0.5, "RPBE": -1.8}, "spread_in_decades": 0.9}, {"celsius": 800, "log10_per_second": {"r²SCAN+rVV10": 1.8, "HSE06-D3(BJ)": 1.9, "rev-vdW-DF2": 1.1, "RPBE": -0.8}, "spread_in_decades": 0.8}, {"celsius": 1000, "log10_per_second": {"r²SCAN+rVV10": 2.1, "HSE06-D3(BJ)": 2.2, "rev-vdW-DF2": 1.5, "RPBE": 0.0}, "spread_in_decades": 0.7}]}, {"of": "From the path's start over the saddle. The molecule can desorb instead, so this doesn't rank gases by how readily they react.", "rates": [{"celsius": 400, "log10_per_second": {"r²SCAN+rVV10": 7.5, "HSE06-D3(BJ)": 7.0, "rev-vdW-DF2": 7.0, "RPBE": null}, "spread_in_decades": 0.5}, {"celsius": 600, "log10_per_second": {"r²SCAN+rVV10": 8.6, "HSE06-D3(BJ)": 8.2, "rev-vdW-DF2": 8.2, "RPBE": null}, "spread_in_decades": 0.4}, {"celsius": 800, "log10_per_second": {"r²SCAN+rVV10": 9.3, "HSE06-D3(BJ)": 9.0, "rev-vdW-DF2": null, "RPBE": null}}, {"celsius": 1000, "log10_per_second": {"r²SCAN+rVV10": 9.7, "HSE06-D3(BJ)": 9.5, "rev-vdW-DF2": null, "RPBE": null}}]}, {"of": "Backwards from the path's end over the saddle.", "rates": [{"celsius": 400, "log10_per_second": {"r²SCAN+rVV10": -1.1, "HSE06-D3(BJ)": -1.5, "rev-vdW-DF2": 0.5, "RPBE": 0.4}, "spread_in_decades": 2.0}, {"celsius": 600, "log10_per_second": {"r²SCAN+rVV10": 2.2, "HSE06-D3(BJ)": 1.8, "rev-vdW-DF2": 3.4, "RPBE": 3.3}, "spread_in_decades": 1.6}, {"celsius": 800, "log10_per_second": {"r²SCAN+rVV10": 4.3, "HSE06-D3(BJ)": 4.0, "rev-vdW-DF2": 5.2, "RPBE": 5.2}, "spread_in_decades": 1.2}, {"celsius": 1000, "log10_per_second": {"r²SCAN+rVV10": 5.7, "HSE06-D3(BJ)": 5.4, "rev-vdW-DF2": 6.5, "RPBE": 6.5}, "spread_in_decades": 1.1}]}]}, "notes": ["Some of this surface's bare mixed dimers have Si up, as a row's tilts were started alternating. ", "HSE06-D3(BJ)'s values are less sure, since the program warned of the surface before the step, the path's start, the saddle and the path's end (dispersion reference change)."], "states": {"about": "All of these are r²SCAN+rVV10's, unless a key names another method. An atom's number is its place in the cell, and a bonded neighbour is any atom within about 1.3 times the sum of the covalent radii, which at a saddle can be a mere contact. Energies count from the surface before the step, with any arriving gas far away. An imaginary wavenumber is from DFT's curvature along a direction that the optimiser's model gave, so its size is a lower limit. Stiff vibrations are the harmonic ones above 1300 cm⁻¹, of the atoms around the reacting bonds alone. Bader's charges are left out where their basins were doubtful, and on a slab with covalent bonds between like atoms, where their signs can mislead. Löwdin's are on another scale, and are too positive by the electrons that their orbitals miss, as their mean shows. A slab's gap and edges are those of the whole thin slab at its k-points, surface states and underside included, so they aren't the material's own. Those points omit Γ, so they can overstate even the slab's gap, and serve only to compare states. Where a molecule has no bound empty level, its LUMO is a state of its box. The dipole is the whole cell's, and is positive where its positive end is on top.", "in_order": [{"state": "the surface before the step", "is": "a minimum", "bonded_neighbours_Å": {"Ge11": "Si27 2.46, Ge23 2.50, Ge12 2.51", "Ge12": "Ge24 2.40, Ge28 2.41, Ge11 2.51"}, "loewdin_charges_e": {"Ge11": -0.11, "Ge12": 0.21, "mean of all atoms": 0.03}, "gap_eV": {"r²SCAN+rVV10": 0.77, "HSE06-D3(BJ)": 1.16}, "band_edges_from_the_vacuum_eV": {"r²SCAN+rVV10": {"highest_filled": -5.24, "lowest_empty": -4.47}, "HSE06-D3(BJ)": {"highest_filled": -5.38, "lowest_empty": -4.22}}, "dipole_e_Å": -0.21}, {"state": "the arriving gas", "is": "a molecule of GeH₄", "lengths_Å": {"Ge145–H146": 1.52}, "stiff_vibrations_per_cm": [2165, 2175, 2176, 2176], "bonded_neighbours_Å": {"Ge145": "H146 1.52, H149 1.52, H148 1.52, H147 1.52", "H146": "Ge145 1.52"}, "loewdin_charges_e": {"Ge145": 0.39, "H146": -0.04, "mean of all atoms": 0.04}, "homo_lumo_gap_eV": {"r²SCAN+rVV10": 8.5, "HSE06-D3(BJ)": 8.66}}, {"state": "the path's start", "is": "a minimum", "energy_eV": -0.37, "lengths_Å": {"Ge145–Ge11": 3.99, "H146–Ge12": 1.94, "Ge145–H146": 1.58}, "stiff_vibrations_per_cm": [1816, 2167, 2197, 2208], "bonded_neighbours_Å": {"Ge11": "Si27 2.46, Ge23 2.50, Ge12 2.54", "Ge12": "H146 1.94, Ge24 2.42, Ge28 2.42, Ge11 2.54", "Ge145": "H147 1.51, H148 1.51, H149 1.52, H146 1.58", "H146": "Ge145 1.58, Ge12 1.94"}, "loewdin_charges_e": {"Ge11": -0.14, "Ge12": 0.19, "Ge145": 0.47, "H146": -0.06, "mean of all atoms": 0.03}, "gap_eV": {"r²SCAN+rVV10": 0.77, "HSE06-D3(BJ)": 1.15}, "dipole_e_Å": 0.15}, {"state": "the saddle", "is": "a saddle", "energy_eV": 0.28, "lengths_Å": {"Ge145–Ge11": 2.88, "H146–Ge12": 1.64, "Ge145–H146": 1.9}, "angles_deg": {"H146–Ge145–Ge11": 77, "Ge145–H146–Ge12": 121}, "imaginary_wavenumber_per_cm": 351, "stiff_vibrations_per_cm": [1635, 2082, 2110, 2173], "bonded_neighbours_Å": {"Ge11": "Si27 2.42, Ge23 2.47, Ge12 2.52, Ge145 2.88", "Ge12": "H146 1.64, Ge28 2.42, Ge24 2.43, Ge11 2.52", "Ge145": "H148 1.52, H147 1.52, H149 1.54, H146 1.90, Ge11 2.88", "H146": "Ge12 1.64, Ge145 1.90"}, "loewdin_charges_e": {"Ge11": -0.17, "Ge12": 0.13, "Ge145": 0.47, "H146": -0.04, "mean of all atoms": 0.03}, "gap_eV": {"r²SCAN+rVV10": 0.77, "HSE06-D3(BJ)": 1.16}, "dipole_e_Å": 0.06}, {"state": "the path's end", "is": "a minimum", "energy_eV": -1.66, "lengths_Å": {"Ge145–Ge11": 2.41, "H146–Ge12": 1.54, "Ge145–H146": 4.28}, "stiff_vibrations_per_cm": [2057, 2104, 2132, 2143], "bonded_neighbours_Å": {"Ge11": "Si27 2.39, Ge145 2.41, Ge23 2.43, Ge12 2.48", "Ge12": "H146 1.54, Ge24 2.42, Ge28 2.43, Ge11 2.48", "Ge145": "H148 1.52, H149 1.53, H147 1.53, Ge11 2.41", "H146": "Ge12 1.54"}, "loewdin_charges_e": {"Ge11": 0.0, "Ge12": 0.1, "Ge145": 0.3, "H146": -0.01, "mean of all atoms": 0.03}, "gap_eV": {"r²SCAN+rVV10": 0.78, "HSE06-D3(BJ)": 1.17}, "dipole_e_Å": -0.13}]}, "structures": {"about": "Positions in Å of the reacting groups and the atoms that hold them, with the vacuum along +z. The slab is periodic in its plane, so two bonded atoms may be printed a cell apart. The minima and saddles are r²SCAN+rVV10's.", "the path's start": "Ge11 8.24 7.83 15.79; Ge12 10.66 7.72 15.03; Ge23 7.79 5.95 14.20; Ge24 11.48 5.63 14.14; Si27 7.84 9.55 14.07; Ge28 11.47 9.75 13.99; Ge145 11.43 7.84 18.19; H146 11.73 7.91 16.64; H147 10.54 9.03 18.51; H148 10.75 6.51 18.43; H149 12.80 7.94 18.84", "the saddle": "Ge11 8.34 7.81 15.61; Ge12 10.81 7.73 15.11; Ge23 7.79 5.88 14.17; Ge24 11.48 5.61 14.13; Si27 7.83 9.59 14.05; Ge28 11.48 9.76 13.99; Ge145 9.88 8.19 18.01; H146 11.21 7.85 16.69; H147 8.96 9.39 18.20; H148 9.37 6.85 18.53; H149 11.19 8.54 18.73", "the path's end": "Ge11 8.47 7.80 15.39; Ge12 10.95 7.74 15.34; Ge23 7.79 5.83 14.12; Ge24 11.46 5.69 14.16; Si27 7.84 9.64 14.00; Ge28 11.46 9.72 14.03; Ge145 7.25 7.88 17.47; H146 11.48 7.82 16.78; H147 5.76 7.90 17.13; H148 7.55 6.66 18.32; H149 7.60 9.15 18.25"}, "run_times": ["relaxations with the learned potential PET-MAD and D3(BJ) (144 atoms): 55 s on 8 vCPUs (Intel Xeon).", "r²SCAN+rVV10 relaxation in our DFT code, with the learned potential PET-MAD choosing the steps, 5 runs (144 to 149 atoms): 92 to 198 s each on 16 vCPUs (AMD EPYC).", "r²SCAN+rVV10 single point in our DFT code, with a search for lower electronic states, 8 runs (144 to 149 atoms): 243 to 373 s each on 16 vCPUs (AMD EPYC, Intel Xeon).", "search for the step's paths with the learned potential PET-MAD and D3(BJ), 2 runs (149 to 163 atoms): 1,832 to 5,334 s each on 16 vCPUs (AMD EPYC).", "r²SCAN+rVV10 relaxation of a molecule in our DFT code, with the learned potential PET-MAD choosing the steps (5 atoms): 18 s on 8 vCPUs (AMD EPYC).", "r²SCAN+rVV10 single point of a molecule in our DFT code, with a search for lower electronic states (5 atoms): 19 s on 8 vCPUs (AMD EPYC).", "r²SCAN+rVV10 search for saddles and their ends in our DFT code, with the learned potential PET-MAD choosing the steps (149 atoms): 2,090 s on 16 vCPUs (AMD EPYC).", "rev-vdW-DF2 single point of a molecule in our DFT code, with a search for lower electronic states (5 atoms): 11 s on 8 vCPUs (AMD EPYC).", "RPBE single point of a molecule in our DFT code, with a search for lower electronic states (5 atoms): 6 s on 8 vCPUs (AMD EPYC).", "HSE06-D3(BJ) single point of a molecule in our DFT code, with a search for lower electronic states (5 atoms): 16 s on 8 vCPUs (AMD EPYC).", "rev-vdW-DF2 single point in our DFT code, with a search for lower electronic states (144 atoms): 165 s on 16 vCPUs (AMD EPYC).", "RPBE single point in our DFT code, with a search for lower electronic states (144 atoms): 131 s on 16 vCPUs (Intel Xeon).", "HSE06-D3(BJ) single point in our DFT code, with a search for lower electronic states (144 atoms): 28 s on one H200.", "rev-vdW-DF2 single points on 3 structures in our DFT code, with a search for lower electronic states (149 atoms): 471 s on 16 vCPUs (Intel Xeon).", "RPBE single points on 3 structures in our DFT code, with a search for lower electronic states (149 atoms): 348 s on 16 vCPUs (AMD EPYC).", "HSE06-D3(BJ) single points on 3 structures in our DFT code, with a search for lower electronic states (149 atoms): 90 s on one H200.", "r²SCAN+rVV10 force constants by finite differences in our DFT code, 4 runs (144 to 149 atoms): 728 to 1,765 s each on 16 vCPUs (AMD EPYC, Intel Xeon).", "r²SCAN+rVV10 force constants by finite differences in our DFT code (5 atoms): 53 s on 8 vCPUs (AMD EPYC)."]}